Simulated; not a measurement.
{"material": "amorphous Ta₅₉Al₄₁ oxide", "nominal_atomic_percent": {"Al": 13.27, "O": 67.64, "Ta": 19.09}, "how_its_cells_were_made": "The learned potential PET-MAD-S 1.6 cooled 6 melts of about 99 atoms (starting temperature 3800 to 4400 K) at 85 to 97 K/ps, with its pressure corrected to DFT's, to 45% of their starting temperature, and then to 300 K in a few ps. VASP, in r²SCAN+rVV10 without spin, then relaxed each glass's atoms and volume at 0 K. Springs kept the hot anions from pairing. So fast a quench leaves more disorder than a real glass has, and the composition may really crystallise or unmix.", "cell": "Number 2 of 6. One cell's values scatter about the glass's.", "atoms_in_the_cell": {"Al": 13, "O": 67, "Ta": 19}, "structure": {"method": "A learned potential's quench, last relaxed in r²SCAN+rVV10 by our DFT code.", "cubic_cell_side_angstrom": 10.848, "positions_angstrom": {"Al": [[10.54, 3.32, 4.91], [8.93, 1.75, 7.36], [1.83, 5.28, 3.69], [1.73, 6.11, 9.26], [4.98, 5.99, 3.68], [1.35, 5.51, 1.05], [6.2, 8.74, 4.45], [0.54, 8.15, 7.09], [6.25, 0.78, 5.98], [10.22, 7.54, 9.99], [4.24, 6.31, 0.45], [5.22, 3.98, 9.53], [6.28, 7.57, 1.74]], "O": [[9.2, 0.43, 0.82], [9.24, 9.37, 2.7], [8.04, 5.9, 6.15], [8.81, 3.61, 0.42], [0.97, 10.66, 10.14], [1.8, 3.93, 10.68], [5.61, 7.45, 10.8], [1.15, 4.15, 4.72], [1.94, 1.59, 7.54], [2.52, 6.49, 0.06], [4.48, 4.65, 0.08], [0.54, 10.32, 2.47], [6.07, 2.54, 10.06], [3.21, 6.16, 4.28], [2.33, 1.65, 2.42], [9.48, 9.26, 9.79], [4.69, 6.72, 2.09], [10.06, 7.34, 4.11], [2.76, 1.74, 10.46], [10.34, 2.27, 6.29], [7.83, 8.21, 5.01], [4.61, 0.07, 9.77], [5.58, 1.63, 4.64], [8.33, 1.27, 9.09], [3.88, 3.42, 8.53], [3.74, 8.69, 6.68], [1.3, 4.55, 8.39], [7.71, 8.29, 0.88], [3.11, 10.16, 1.42], [0.06, 2.23, 9.65], [1.57, 7.36, 5.91], [0.14, 5.84, 10.49], [8.54, 6.98, 9.41], [10.14, 2.28, 3.44], [4.67, 2.61, 1.62], [8.01, 0.72, 6.26], [9.47, 4.57, 8.77], [1.37, 0.66, 4.67], [8.93, 5.76, 2.34], [2.56, 4.56, 2.2], [10.8, 8.07, 0.78], [6.83, 6.55, 3.29], [5.77, 1.15, 7.6], [9.69, 8.37, 6.85], [0.65, 7.45, 8.7], [6.27, 9.11, 2.72], [7.61, 3.09, 2.68], [5.02, 7.49, 4.77], [8.08, 0.45, 3.41], [0.14, 4.05, 1.49], [6.3, 9.92, 5.69], [5.32, 4.25, 3.68], [1.31, 9.74, 7.0], [3.69, 9.88, 4.3], [10.0, 10.43, 5.24], [10.11, 0.33, 7.8], [7.92, 3.23, 7.13], [0.95, 6.4, 2.56], [3.32, 6.38, 8.39], [9.29, 4.49, 4.38], [1.81, 8.66, 3.53], [6.32, 0.82, 1.81], [3.03, 8.92, 9.57], [6.33, 5.0, 8.65], [5.95, 7.79, 8.39], [7.0, 10.23, 10.52], [7.58, 9.54, 8.1]], "Ta": [[7.93, 4.93, 7.76], [2.93, 2.95, 1.24], [9.9, 0.32, 3.52], [9.26, 3.95, 2.34], [7.28, 8.34, 9.74], [0.06, 8.25, 2.58], [0.74, 0.56, 6.52], [9.95, 0.22, 9.92], [3.06, 8.0, 4.98], [8.49, 6.37, 4.29], [2.88, 10.58, 10.49], [2.37, 10.65, 3.21], [8.34, 9.57, 6.38], [10.38, 3.92, 10.31], [6.33, 0.91, 9.34], [7.56, 10.31, 1.67], [5.9, 2.55, 3.07], [4.12, 8.01, 8.34], [2.17, 2.96, 8.86]]}}, "density": {"method": "The volume that VASP's r²SCAN+rVV10 gave after the learned potential's quench.", "known_error": "It was 4% from the measured density (root mean square) in 45 oxide glasses and dense films.", "g_per_cm3": 6.32}, "thermal_conductivity": {"method": "Calculated by the harmonic theory of Allen and Feldman, in r²SCAN+rVV10 without spin, by our plane-wave PAW DFT code. That relaxed the cell's atoms again at its volume, to 0.003 eV/Å, and found its force constants by perturbation theory, at 500 eV and Γ. They were interpolated to 4×4×4 wavevectors, with the long-ranged forces of the Born charges. A mode's diffusivity sums its couplings to the others by the heat flux, and we gave that sum's delta function a Gaussian's standard deviation of 1.3 meV, which is four spacings of the lower half of the modes. The modes have Bose–Einstein statistics, and the structure is frozen at every temperature. Anharmonicity, the long free paths of sound waves, any electrons' heat and a film's interfaces are left out.", "known_error": "It usually reads low, and it failed its check on films. For about 55 bulk oxide glasses at room temperature, it gave a median 0.8 of the measured value, and 0.65 to 1.1 for eight in ten. About a quarter of those were measured as diffusivities, which we multiplied by our own heat capacities. For 19 oxide and nitride films the median was 0.8 too, but that range was 0.5 to 1.6, and it predicted the changes between one laboratory's films no better than assuming none. In–Zn and In–Ga–Zn oxides read 0.45 to 0.75, and no oxide of Hf or Zr could be checked. Other temperatures are nearly unchecked, and the cold values can be much lower still, as Si₃N₄'s was at 100 K.", "cautions": ["Some of these results are doubtful; see the notes after them."], "at_300_k_w_per_m_k": 0.744, "along_x_y_and_z_at_300_k_w_per_m_k": [0.744, 0.764, 0.726], "by_temperature_w_per_m_k": {"100 K": 0.361, "150 K": 0.503, "200 K": 0.608, "250 K": 0.686, "300 K": 0.744, "400 K": 0.822, "500 K": 0.868, "600 K": 0.897}, "notes_on_the_results": {"cautions": ["In this cell, some interpolated modes away from Γ are imaginary, and are left out."]}}, "dielectric_response": {"method": "Perturbation theory in r²SCAN+rVV10 by our DFT code, on a shifted 2×2×2 mesh, with the ions' part from the harmonic modes at Γ. One soft mode can dominate that part in a cell.", "known_error": "These weren't themselves checked against measurements. In 356 oxide cells both constants were a median 2% above those of a method in VASP, whose static constant erred by about 25% against measured oxides. That one was 1.6 to 1.8 times too high for five of nine films with much La or Zr, and only 0.4 to 0.6 of the four highest measured constants, those of Nb₂O₅, SrTa₂O₆, LaLuO₃ and a bismuth borate.", "electronic_dielectric_constant": 3.75, "static_dielectric_constant": 13.4, "mean_born_charges_e": {"Al": 3.07, "O": -2.2, "Ta": 5.64}}, "run_times": ["r²SCAN+rVV10 relaxation, perturbation theory with a field and Allen–Feldman sums in our DFT code (99 atoms): 482 s on 16 vCPUs (AMD EPYC)."]}